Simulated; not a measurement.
{"formula": "YAgW2O8", "space_group": "C2/m", "property": "electric field gradients and quadrupole couplings", "method": {"name": "r²SCAN", "program": "dft", "known_error": "In our tests on 74 crystals, 83 quadrupole couplings of various elements lay typically 10% from the measured ones, and within 25% four times in five, though small ones can be far off."}, "notes": ["The gradients are for atoms at rest. Vzz is the tensor's principal value of largest size. A coupling is the size of eQVzz/h, for the isotope's tabulated quadrupole moment Q (Stone, IAEA, INDC(NDS)-0833, 2021). A site's number counts its element's sites in the structure's order.", "Spin–orbit coupling is left out, which can move the gradients at and beside W. In our tests it moved some heavy elements' by next to nothing, and Bi's in Bi₂Se₃ by over half.", "We haven't compared a gradient at W1 and W2 with measurement, so the known error doesn't cover it.", "The remaining notes are on the crystal's structure and ground state.", "r²SCAN puts Cu's and Ag's filled d levels too high, so such a compound's gap is typically 0.8 to 1.5 eV too narrow, and can close."], "caution": "Some of these results are doubtful; see the notes after them.", "values": {"sites": {"Ag": {"Vzz_1e21_V_per_m2": -8.0, "asymmetry": 0.31}, "Y": {"Vzz_1e21_V_per_m2": -5.38, "asymmetry": 0.27}, "W1": {"Vzz_1e21_V_per_m2": 22.9, "asymmetry": 0.89}, "W2": {"Vzz_1e21_V_per_m2": 19.0, "asymmetry": 0.35}, "O1": {"Vzz_1e21_V_per_m2": 3.66, "asymmetry": 0.56, "Vzz_axis": "at 25° to its shortest bond (to W)", "isotope": "17O", "quadrupole_coupling_size_MHz": 2.26, "highest_NQR_line_MHz": 0.644}, "O2": {"Vzz_1e21_V_per_m2": -2.68, "asymmetry": 0.66, "Vzz_axis": "at 85° to its shortest bond (to W)", "isotope": "17O", "quadrupole_coupling_size_MHz": 1.66, "highest_NQR_line_MHz": 0.465}, "O3": {"Vzz_1e21_V_per_m2": -0.77, "asymmetry": 0.68, "Vzz_axis": "at 57° to its shortest bond (to W)", "isotope": "17O", "quadrupole_coupling_size_MHz": 0.479, "highest_NQR_line_MHz": 0.134}, "O4": {"Vzz_1e21_V_per_m2": 2.14, "asymmetry": 0.5, "Vzz_axis": "at 89° to its shortest bond (to W)", "isotope": "17O", "quadrupole_coupling_size_MHz": 1.32, "highest_NQR_line_MHz": 0.38}, "O5": {"Vzz_1e21_V_per_m2": -3.68, "asymmetry": 0.54, "Vzz_axis": "at 73° to its shortest bond (to W)", "isotope": "17O", "quadrupole_coupling_size_MHz": 2.28, "highest_NQR_line_MHz": 0.649}}}, "structure": {"cell": {"a": 9.884, "b": 10.733, "c": 7.217, "beta": 127.24}, "sites": [["Ag", "4i", 0.1841, 0, 0.5166], ["Y", "4g", 0, 0.1941, 0], ["W", "4h", 0, 0.3334, 0.5], ["W", "4i", 0.2933, 0, 0.0301], ["O", "4i", 0.0596, 0, 0.8672], ["O", "4i", 0.4782, 0, 0.662], ["O", "8j", 0.0485, 0.2337, 0.3524], ["O", "8j", 0.1713, 0.3705, 0.0891], ["O", "8j", 0.2254, 0.3754, 0.7538]], "relaxed_in": "r²SCAN", "starting_structure": "a calculated one from the Materials Cloud three-dimensional crystals database, as copied in the data set Massive Atomic Diversity"}, "ground_state": {"method": "r²SCAN", "program": "dft", "energy_above_hull_meV_per_atom": 0, "magnetic_order": "none"}, "notes_on_the_results": {"notes": ["By Löwdin's projections, O1's p orbital along the axis of Vzz holds 1.58 electrons, and the two across it 1.68 each on average; O2's p orbital along the axis of Vzz holds 1.72 electrons, and the two across it 1.65 each on average; O5's p orbital along the axis of Vzz holds 1.72 electrons, and the two across it 1.63 each on average. These counts move charge from anions to cations, so they compare only between sites with like neighbours, and to about 0.03 electron. In our tests an imbalance of under 0.2 electron followed the gradient poorly.", "Where the asymmetry is near 1, Vzz's sign and axis say little.", "The remaining notes are on the crystal's structure and ground state.", "Learned potentials relaxed some other structures of this formula and put them higher, and DFT didn't calculate them, so one may still be lower."]}, "run_times": {"this_property": ["r²SCAN single point with electric field gradients (24 atoms, 5×5×5 k-mesh): 9 s on 16 vCPUs (AMD EPYC).", "r²SCAN single point (24 atoms, 5×5×5 k-mesh): 11 s on 16 vCPUs (AMD EPYC).", "Together these used 5.3 vCPU-minutes."]}}